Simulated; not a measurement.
{"formula": "Pr4CuBr5", "space_group": "C2/m", "property": "band gap", "method": {"name": "HSE06, without phonons or spin–orbit coupling", "program": "our DFT code", "known_error": "In our tests HSE06 closed several narrow gaps, of up to 0.3 eV, and an optical one of 0.75 eV. A zero can also be false where the real crystal has a lower symmetry."}, "notes": ["The calculation keeps the crystal's symmetry, so it could miss a gap that needs orbitals or charges to order, or atoms to pair.", "The remaining notes are on the crystal's structure and ground state.", "Pr is calculated as trivalent, with its 4f electrons held in the core, so their moment and levels are left out. Its PAW file is pslibrary's, regenerated with an added f projector that was set by agreement with VASP.", "r²SCAN binds monovalent Cu in halides too weakly against divalent Cu and the metal, by 0.3 to 0.5 eV for each Cu atom in our tests against measurement. So it makes the real CuCl, CuBr and CuI unstable, and halides with less Cu too stable."], "structure": {"cell": {"a": 18.49, "b": 4.066, "c": 8.626, "beta": 104.13}, "sites": [["Pr", "4i", 0.1587, 0, 0.0794], ["Pr", "4i", 0.4953, 0, 0.7708], ["Cu", "2a", 0, 0, 0], ["Br", "2c", 0, 0, 0.5], ["Br", "4i", 0.3323, 0, 0.1844], ["Br", "4i", 0.3264, 0, 0.6551]], "relaxed_in": "r²SCAN+rVV10", "starting_structure": "a calculated one from the Alexandria database"}, "values": {"band_gap_eV": 0.0}, "ground_state": {"method": "r²SCAN+rVV10", "program": "our DFT code", "energy_above_hull_meV_per_atom": 7, "band_gap_eV": 0.0, "magnetic_order_without_4f_moments": "none"}, "run_times": {"this_property": ["Our DFT code, HSE06 single point with band energies (10 atoms, 80 k-points, bands at 11 k-points): 4.4 min on 32 vCPUs (Intel Xeon).", "Our DFT code, HSE06 single point (10 atoms, 80 k-points): 93 s on 32 vCPUs (Intel Xeon).", "Together these used 3.2 vCPU-hours."]}}